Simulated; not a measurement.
{"formula": "AgInS2", "space_group": "R-3m", "property": "point defect", "of": {"defect": "In on Ag's site"}, "method": {"name": "HSE06 supercell at one k-point, with the atoms held where r²SCAN left them after a search in PBEsol, and corrected for its size", "program": "VASP 6.6.1, with our DFT code for the band gap and the permittivities, and pydefect 0.10.1 for the correction", "known_error": "This sort of defect wasn't checked systematically, but donors' levels deeper than 0.1 eV were 0.3 eV from measured ones on average, and anion vacancies' 0.5 eV."}, "notes": ["Charges from +2 to 0 were calculated, in a supercell of 48 atoms whose images lie 10.2 Å apart. There, at one mean-value k-point, away from Γ, VASP relaxed eight defect structures with PBEsol, and then, with r²SCAN, the best at each charge that the defect held. A relaxation stops, often at its first step in the second functional, once it is predicted to gain under 4 meV more in the first or 8 meV in the second, and that gain is counted. One that runs out of steps may have up to 50 meV left. The size correction (after Kumagai and Oba) uses a static permittivity of 17 to 28 by axis. Across a direct gap of only 0.43 eV that permittivity may be too large, and so the correction too small.", "The remaining notes are on the crystal's structure and ground state.", "The measured crystal that matches it was made under high pressure, and may be only metastable at normal pressure.", "A real form can lie above another if it is made at high pressure or temperature. DFT can also misrank two forms, as r²SCAN puts rutile above anatase, and hcp Co above bcc.", "r²SCAN puts Cu's and Ag's filled d levels too high, so such a compound's gap is typically 0.6 to 1.1 eV too narrow, and can close."], "caution": "Some of these results are doubtful; see the notes after them.", "values": {"host_band_gap_eV": 0.91}, "structure": {"cell": {"a": 3.787, "c": 19.266}, "sites": [["Ag", "3a", 0, 0, 0], ["In", "3b", 0, 0, 0.5], ["S", "6c", 0, 0, 0.2442]], "relaxed_in": "r²SCAN", "starting_structure": "a calculated one from the Materials Project"}, "ground_state": {"method": "r²SCAN", "program": "our DFT code", "energy_above_hull_meV_per_atom": 44, "magnetic_order": "none"}, "notes_on_the_results": {"notes": ["VASP then ran HSE06 on three of the defect's structures and on the perfect cell, with the atoms held. Those are the states that were stable in r²SCAN or might become so, and the hybrid hasn't tested any other charge. The valence-band top is the perfect cell's highest level, moved by r²SCAN's step from its k-point to the true top, and the gap of 0.9 eV is HSE06's by our DFT code.", "As the Fermi level rises through the gap, the defect's charge seems to go from +2 to +1, then 0. (+2/+1) isn't settled: at a charge of +1, not every starting structure settled in the search for a distortion that traps its electron. (+1/0) isn't settled: at a charge of +1, not every starting structure settled in the search for a distortion that traps its electron. It isn't known whether the defect can turn negative.", "Counting from the valence-band top, the study from r²SCAN's energies, in the same gap, has (+2/+1) not settled; (+1/0) not settled. Not all of that study's levels are settled.", "At a charge of +2, it has 6 S at 2.65 to 2.68 Å, where Ag had 6 S at 2.78 Å.", "These further numbers aren't settled. By HSE06's own states, at +2, +1 and 0, the metastable (+1/0) lies 0.04 eV below the conduction-band bottom, and (+2/+1) lies 0.14 eV inside the conduction band. The energy of so spread an electron depends on the cell. At its one k-point, the perfect crystal's lowest empty level lies 0.63 eV above the conduction-band bottom, and the electron gains up to 0.14 eV by exchange with itself.", "Places off the site weren't searched at a charge of +2, and so small an ion may lie lower at one. Only the nearest neighbours are listed, so longer bonds may be left out.", "The remaining notes are on the crystal's structure and ground state.", "The crystal lies 44 meV per atom above another structure of this formula, a measured one (COD 1509402) in space group I-42d."]}, "run_times": {"this_property": ["Our DFT code, r²SCAN single point (4 atoms, 108 k-points): 2 s on 4 vCPUs (AMD EPYC).", "Our DFT code, HSE06 single point with band energies (4 atoms, 196 k-points, bands at 2 k-points): 20 s on 16 vCPUs (AMD EPYC).", "Our DFT code, HSE06 single point (4 atoms, 196 k-points): 10 s on 16 vCPUs (AMD EPYC).", "Our DFT code, r²SCAN single point with band energies (4 atoms, 256 k-points, bands at 4 k-points): 3 s on 4 vCPUs (AMD EPYC).", "Our DFT code, r²SCAN DFPT Γ-point phonons, permittivity and Born charges with their ground state (4 atoms, 500 k-points, 2,916-point k-mesh for the density and further k-points of its own for the field's response): 32 s on 16 vCPUs (AMD EPYC).", "pydefect, finite-size charge corrections, 6 runs: 2 s each on 4 vCPUs, summing to 12 s.", "Its runs, timed or not, include those on the perfect crystal, and the semilocal search for the defect's structures."]}}